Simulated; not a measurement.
{"formula": "FrVTe2", "space_group": "C2/c", "property": "electric field gradients and quadrupole couplings", "method": {"name": "r²SCAN+rVV10", "program": "dft", "known_error": "In our tests on 74 crystals, none a known magnet or with a U, 83 quadrupole couplings lay typically 10% from the measured ones, but small ones can be far off, and in four salts with nearly degenerate d orbitals Fe's Mössbauer splittings were mostly 1.6 to 3 times too large."}, "notes": ["The gradients are for atoms at rest. Vzz is the tensor's principal value of largest size. A coupling is the size of eQVzz/h, for the isotope's tabulated quadrupole moment Q (Stone, IAEA, INDC(NDS)-0833, 2021).", "Spin–orbit coupling is left out, which can move the gradients at and beside Te. In our tests it moved some heavy elements' by next to nothing, and Bi's in Bi₂Se₃ by over half.", "We haven't compared a gradient at Fr with measurement, so the known error doesn't cover it.", "The gradients are those of the magnetic state, whose order, uneven filling of the orbitals or slight distortion can give a site a gradient or an asymmetry that the structure's symmetry forbids. Where it makes a site's atoms differ, the largest is given. An NQR line leaves out the hyperfine field of that order, which would split it.", "The remaining notes are on the crystal's structure and ground state.", "Nearly all the compounds of Fr from which the hull is built are copies of like elements' compounds, so a missing competing phase is likelier than usual.", "r²SCAN+rVV10 can choose the wrong magnetic order, or give one to a crystal that really has none."], "caution": "The crystal's structure or ground state is in some doubt; see the notes after the results.", "values": {"sites": {"Fr": {"Vzz_1e21_V_per_m2": 6.0, "asymmetry": 0.75}, "V": {"Vzz_1e21_V_per_m2": 2.45, "asymmetry": 0.56, "Vzz_axis": "at 37° to its shortest bond (to Te)", "isotope": "51V", "quadrupole_coupling_size_MHz": 3.08, "highest_NQR_line_MHz": 0.639}, "Te": {"Vzz_1e21_V_per_m2": -4.1, "asymmetry": 0.77}}}, "structure": {"cell": {"a": 8.114, "b": 13.666, "c": 6.408, "beta": 113.88}, "sites": [["Fr", "4e", 0, 0.1413, 0.25], ["V", "4e", 0, 0.4955, 0.25], ["Te", "8f", 0.1905, 0.3887, 0.0937]], "relaxed_in": "r²SCAN+rVV10", "starting_structure": "a guess, made by putting other elements into another crystal's structure, with its cell estimated from like compounds, by learned potentials and a fit to DFT's volumes"}, "ground_state": {"method": "r²SCAN+rVV10", "program": "dft", "energy_above_hull_meV_per_atom": 47, "magnetic_order": "ferromagnetic", "kind_of_order_is_decided_in_this_method": false}, "notes_on_the_results": {"notes": ["By Löwdin's projections, V's d orbitals hold 3.78 electrons, and dxy + dx²−y² − (dxz + dyz)/2 − dz² is +0.26, with z along the axis of Vzz. These counts move charge from anions to cations, so they compare only between sites with like neighbours, and to about 0.03 electron. A positive imbalance makes Vzz more positive, but uneven p orbitals, which aren't counted, often outweigh it.", "The remaining notes are on the crystal's structure and ground state.", "The magnetic order is undecided, since the lowest states are too close to rank with confidence.", "The gap depends on the order: in r²SCAN+rVV10 and on the same k-points, another state, with opposed spins and no net moment, has a gap of 0.26 eV.", "Calculated moments can open a gap as narrow as this crystal's in one that is really a metal, as r²SCAN's do in TaSe₂, though a real gap may also be wider."]}, "run_times": {"this_property": ["r²SCAN+rVV10 single point with electric field gradients, 2 runs (8 atoms, spin-polarised): 99 s (576 k-points) and 3.8 min (1,280 k-points) on 16 vCPUs (Intel Xeon).", "r²SCAN+rVV10 single point (8 atoms, 288 k-points, spin-polarised): 92 s on 16 vCPUs (Intel Xeon).", "Together these used 1.9 vCPU-hours."]}}